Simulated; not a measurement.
{"formula": "EuFeTeO6", "space_group": "P-31c", "property": "band gap", "method": {"name": "HSE06, without phonons or spin–orbit coupling", "program": "dft", "known_error": "In our tests on 44 magnetic insulators of 3d metals, HSE06 missed the measured gap, mostly an edge of absorption, by 0.7 eV on average, and was usually too wide."}, "notes": ["HSE06's band edges were sought on its k-mesh, at points where the ground state's bands lie at or near their edges, and where its own levels pointed to a narrower gap. So a place that symmetry doesn't fix is usually taken from those bands, and is only rough.", "HSE06 can hold up moments and open a false gap in a compound that is really a metal, as many with one d electron or a mixed valence are.", "Spin–orbit coupling, which is left out, splits a partly filled f shell, and may change this gap markedly.", "Coordinates of k are in the reciprocal axes of the conventional cell.", "The remaining notes are on the crystal's structure and ground state.", "r²SCAN puts Eu's filled 4f levels too high, which narrows the gap of a compound of divalent Eu or closes it, and its volume can be 5% too small. It also binds trivalent Eu too weakly, by about 0.6 eV for each Eu atom beyond its usual error, in our test against measurement.", "r²SCAN+U can choose the wrong magnetic order, or give one to a crystal that really has none."], "caution": "The crystal's structure or ground state is in some doubt; see the notes after the results.", "structure": {"cell": {"a": 5.182, "c": 10.003}, "sites": [["Eu", "2b", 0, 0, 0], ["Fe", "2c", "1/3", "2/3", 0.25], ["Te", "2d", "2/3", "1/3", 0.25], ["O", "12i", 0.0134, 0.3725, 0.6421]], "relaxed_in": "r²SCAN+U (U = 2.5 eV on Fe)", "starting_structure": "a guess, made by putting other elements into another crystal's structure, and relaxing or resizing it with learned potentials"}, "values": {"band_gap_eV": 2.46, "gap_type": "direct", "valence_top_at": "near k = (0.36, 0.28, 0.48)", "conduction_bottom_at": "near k = (0.36, 0.28, 0.48)", "least_direct_gap_eV": 2.46, "band_gap_with_spin_orbit_eV": null, "sizes_of_the_largest_moments_within_atomic_spheres_μB": {"Eu": 5.92, "Fe": 4.05}}, "ground_state": {"method": "r²SCAN+U", "program": "dft", "energy_above_hull_meV_per_atom": 0, "band_gap_eV": 0.24, "band_gap_with_spin_orbit_eV": 0.25, "magnetic_order": "ferromagnetic"}, "notes_on_the_results": {"notes": ["Both edges belong to the majority spin.", "The conduction bands are as low at a point near k = (0.35, −0.17, 0.36), to within 0.01 eV.", "HSE06 with spin–orbit coupling isn't set up here for magnets. The change that the coupling makes in r²SCAN+U would leave a gap of 2.47 eV, but what it does to this partly filled shell there needn't hold in HSE06.", "The remaining notes are on the crystal's structure and ground state.", "Its Eu has a moment of about 6 μB, which marks it as trivalent, or nearly so. The real trivalent ion has no moment in its ground state, since its orbital moment, which is left out here, cancels its spin. r²SCAN+U also puts its one empty majority-spin 4f level at or just above the Fermi level, which closes any real gap or makes it far too narrow.", "A distortion to a lower symmetry strains the crystal by up to 0.9% and shifts atoms by up to 0.02 Å, which is averaged out in the structure that is given."]}, "run_times": {"this_property": ["HSE06 single point with band energies, 2 runs (18 atoms, 30 k-points, spin-polarised): 58 s (bands at 14 k-points) and 2.1 min (bands at 10 k-points) on 16 vCPUs."]}}